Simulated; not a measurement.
{"formula": "La3Ni2Ru", "space_group": "P4/mmm", "property": "relaxed structure and formation energy", "method": {"name": "r²SCAN", "program": "our DFT code", "known_error": "On alloys and other crystals with few anions or none in our tests, it missed measured formation enthalpies by 0.05 eV per atom and volumes by 1.5% on average. Its competing phases and elements may have used any of our builds. Put on one zero, their energies agreed within 0.13 meV per atom in nine of ten, but about one magnetic run in fifty ended in another state."}, "notes": ["A learned potential took the relaxation's first steps, and DFT finished it. No distortion of lower symmetry was looked for, except any that an order of spins or orbitals brings, so the crystal may be unstable against one.", "The hull is built from a list of measured and predicted phases of these elements, in the same method. Most of those were relaxed by a learned potential and then loosely by DFT, which in a few left the potential's cell as it was.", "In our tests the cohesive energies of 22 transition metals missed by 0.4 eV per atom on average, and a compound carries its elements' errors in proportion.", "The states at the Fermi level are averaged over about 0.1 eV.", "A label such as La1 counts that element's sites, in the structure's order.", "The formation energy is relative to double hcp La, ferromagnetic fcc Ni and hcp Ru.", "Our list of phases has no other structure of this formula, so none was compared."], "structure": {"cell": {"a": 3.514, "c": 10.755}, "sites": [["La", "1a", 0, 0, 0], ["La", "2g", 0, 0, 0.3338], ["Ni", "2h", 0.5, 0.5, 0.1593], ["Ru", "1d", 0.5, 0.5, 0.5]], "relaxed_in": "r²SCAN", "before_relaxation": {"source": "a calculated one from the Alexandria database", "space_group": "P4/mmm", "cell": {"a": 3.52, "c": 10.834}, "sites": [["La", "1a", 0, 0, 0], ["La", "2g", 0, 0, 0.334], ["Ni", "2h", 0.5, 0.5, 0.1602], ["Ru", "1d", 0.5, 0.5, 0.5]]}}, "values": {"formation_energy_eV_per_atom": -0.175, "energy_above_hull_meV_per_atom": 123, "cohesive_energy_eV_per_atom": 4.74, "band_gap_eV": 0.0, "states_at_fermi_level_per_eV_per_atom": 0.5, "unenhanced_sommerfeld_coefficient_mJ_per_K2_per_mol_of_atoms": 1.18, "density_g_per_cm3": 7.94, "volume_Å3_per_atom": 22.14, "magnetic_order": "none", "dimensions_of_bonding": 3, "is_polar": false, "nearest_neighbours_Å": {"La–Ni": 3.02, "La–Ru": 3.06}, "neighbours": {"La1": "8 Ni at 3.02 Å and 6 La (4 at 3.51 and 2 at 3.59 Å)", "La2": "4 Ru at 3.06 Å, 4 Ni at 3.11 Å and 6 La (4 at 3.51, 1 at 3.57 and 1 at 3.59 Å)", "Ni": "8 La (4 at 3.02 and 4 at 3.11 Å)", "Ru": "8 La at 3.06 Å and 4 Ru at 3.51 Å"}, "shortest_distances_of_other_pairs_Å": {"Ni–Ni": 3.43, "Ni–Ru": 3.66}, "lowest_mixture_of_other_formulas": [{"formula": "La2Ru", "space_group": "Pnma", "share_of_atoms": 0.5, "formation_energy_eV_per_atom": -0.319, "structure_is_from": "OQMD"}, {"formula": "La7Ni16", "space_group": "I-42m", "share_of_atoms": 0.426, "formation_energy_eV_per_atom": -0.278, "structure_is_from": "the Materials Project"}, {"formula": "LaNi", "space_group": "Cmcm", "share_of_atoms": 0.074, "formation_energy_eV_per_atom": -0.264, "structure_is_from": "the Materials Project"}], "energy_above_that_mixture_meV_per_atom": 123}, "repeats": [{"of": "relaxation and ground state", "report": ["VASP relaxed La₃Ni₂Ru again in r²SCAN, from our DFT code's structure but with its own starting spins, with VASP's own PAW files and energies of the elements. Our DFT code's values are in brackets.", "It has space group P4/mmm, with a = 3.515 Å (3.514 Å), c = 10.745 Å (10.755 Å), and no atom shifted by more than 0.002 Å within the cell.", "Formation energy: −0.176 eV per atom (−0.175).", "Volume: 22.12 Å³ per atom (22.14).", "Gap: 0.00 eV (0.00)."], "run_times": {"this_calculation": ["The learned potential PET-OMat, finite-difference Hessian to precondition DFT's relaxation, 2 runs (6 atoms): 13 to 22 s each on 4 vCPUs (Intel Xeon)."]}}], "notes_on_the_results": {"notes": ["No lower state came from starting with parallel or opposed spins."]}, "run_times": {"relaxation_and_ground_state": ["The learned potential PET-OMat, first guess at the structure, which DFT may not use (6 atoms): 12 s on 4 vCPUs (AMD EPYC).", "Our DFT code, r²SCAN single point, 10 runs: from 11 s (6 atoms, 256 k-points, light settings) to 64 s (12 atoms, 128 k-points, spin-polarised, light settings) on 4 vCPUs (Intel Xeon), summing to 5.0 min.", "Our DFT code, r²SCAN relaxation (6 atoms, 288 k-points, 4 steps): 20 s on 4 vCPUs (Intel Xeon).", "Our DFT code, r²SCAN relaxation (6 atoms, 726 k-points, 4 steps): 12 s on 16 vCPUs (Intel Xeon).", "Our DFT code, r²SCAN single point with band energies (6 atoms, 324 k-points, bands at 175 k-points): 26 s on 4 vCPUs (Intel Xeon).", "Together these used 27 vCPU-minutes."]}}